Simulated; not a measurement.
{"material": "amorphous Ga₃₀Zn₂₉In₂₁Al₂₀ oxide", "family": "amorphous oxide semiconductors", "design": {"base": "In", "second": "Al", "second_percent": 20, "third": "Zn", "third_percent": 29, "fourth": "Ga", "fourth_percent": 30}, "nominal_atomic_percent": {"Al": 8.49, "Ga": 12.74, "In": 8.92, "O": 57.54, "Zn": 12.31}, "method": "One cell of this glass, which learned potentials quenched from the melt and DFT then relaxed. One cell's values scatter about the glass's. Springs kept the hot anions from pairing. So fast a quench leaves more disorder than a real glass has, and the composition may really crystallise or unmix. VASP then calculated the cells in r²SCAN+rVV10 at one k-point, without spin. A cell counts as relaxed if no force is over 0.15 eV/Å. A learned potential proposes how the ions follow a strain or a field, and directions in which it slides are pinned. That can leave one cell's modulus a fifth too high. The moduli are Voigt's averages, an upper bound. Neighbours are counted within 1.32 times the cation's usual distance to its three nearest anions, and their means are over the cations. The mean bond length averages each kind of bond's median. The formation energy is from the elements' crystals and molecules, whose runs had their own cutoff and k-meshes, with no correction. The electrons' responses are plain r²SCAN's. ε∞ is from our DFT code, by perturbation theory on a 3×3×3 mesh, with the cells as VASP had relaxed them. The ions' part of κ is VASP's, with Born charges from a finite field at one k-point. The spectrum is VASP's, of independent electrons on a 3×3×3 mesh, with the empty bands raised by HSE06's shift. Tauc's line is fitted where α is 30,000 to 200,000 per cm, and no gap is given where it ends well below the cells' lowest transitions. The index is at 633 nm, from our DFT code's ε∞, with that spectrum's dispersion.", "check_against_measurements": {"summary": "Against measurements on dense films and bulk glasses of oxides and oxynitrides, this method's mean error, and its root-mean-square error in a change, were: density 1% low and 5% (45 cases); Young's modulus 18% low and 21% (29 cases); index 1% high and 3% (34 cases); dielectric constant κ 3% low and 37% (76 cases); Tauc gap 13% low and 23% (31 cases, and 1 with no value). Over amorphous materials of all sorts, they were 1% high and 2% for 50 bond lengths, and 1% high and 13% for 53 coordination numbers. No formation energy or thermal conductivity was compared. Those cases had ε∞ from VASP's finite field at one k-point, so the index and κ with our DFT code's ε∞ haven't been compared with measurements.", "properties": {"density": {"bar": "met", "least_change_taken_as_resolved": "12%"}, "Young's modulus": {"bar": "missed, with an error in a change of 21% (23% among films), against a bar of 11% and 64% for predicting no change", "least_change_taken_as_resolved": "26%"}, "refractive index": {"bar": "missed, with an error in a change of 4.1% among films, against a bar of 3.5% and 19% for predicting no change", "least_change_taken_as_resolved": "7%"}, "dielectric constant κ": {"bar": "missed, with an error in a change of 37% (45% among films), against a bar of 15% and 90% for predicting no change", "least_change_taken_as_resolved": "57%"}, "mean bond length": {"bar": "missed, with an error in a change of 2.7% among films, against a bar of 2% and 22% for predicting no change", "least_change_taken_as_resolved": "4%"}, "mean coordination number": {"bar": "missed, with an error in a change of 13% (15% among films), against a bar of 10% and 69% for predicting no change", "least_change_taken_as_resolved": "17%"}}}, "atoms_in_the_cell": {"Al": 9, "Ga": 12, "In": 9, "O": 57, "Zn": 12}, "density_g_per_cm3": 5.192, "youngs_modulus_gpa": 95.79, "mean_coordination": 4.476, "mean_bond_length_angstrom": 1.96, "formation_energy_ev_per_atom": -2.093, "static_dielectric_constant": 11.879, "refractive_index": 1.949, "bulk_modulus_gpa": 101.665, "shear_modulus_gpa": 35.664, "electronic_dielectric_constant": 3.663, "hse06_gap_between_levels_at_gamma_ev": 2.842, "failures": [], "structure_from_the_learned_potential": {"cubic_cell_side_angstrom": 10.7, "positions_angstrom": {"Al": [[0.955, 8.864, 3.263], [9.285, 7.748, 8.061], [1.214, 3.127, 10.52], [3.517, 9.363, 6.814], [6.062, 5.48, 4.637], [0.316, 9.593, 6.329], [4.386, 1.987, 7.574], [3.902, 8.646, 1.563], [0.724, 5.54, 3.559]], "Ga": [[1.262, 2.685, 2.935], [4.367, 2.796, 0.046], [0.937, 2.871, 7.528], [6.9, 9.282, 1.17], [10.096, 1.818, 5.528], [3.356, 4.842, 8.946], [1.865, 0.214, 8.848], [0.587, 6.181, 9.834], [10.392, 5.351, 6.597], [8.695, 10.658, 7.986], [7.525, 2.377, 10.125], [6.532, 8.728, 8.377]], "In": [[6.386, 0.204, 5.362], [6.095, 5.895, 1.312], [3.38, 7.333, 3.947], [8.666, 4.072, 4.161], [9.109, 7.019, 1.696], [8.354, 7.873, 4.948], [4.719, 10.629, 10.229], [7.68, 3.044, 7.173], [2.974, 4.729, 5.988]], "O": [[7.352, 3.872, 9.004], [8.528, 10.019, 1.108], [3.359, 7.858, 5.883], [6.544, 4.217, 5.729], [1.147, 10.256, 10.309], [1.037, 5.279, 5.307], [1.205, 1.792, 6.079], [5.715, 1.688, 3.628], [3.701, 0.503, 8.389], [3.491, 1.225, 0.73], [2.78, 3.956, 0.013], [3.557, 8.947, 10.608], [6.9, 4.856, 3.177], [10.311, 6.32, 8.199], [3.666, 2.748, 6.126], [7.585, 7.222, 8.185], [5.992, 1.704, 6.871], [7.094, 7.65, 2.002], [4.246, 5.538, 7.446], [8.432, 1.554, 8.746], [9.743, 8.15, 3.376], [5.026, 3.935, 1.414], [9.015, 5.757, 5.412], [6.378, 7.123, 5.193], [7.224, 9.876, 7.133], [6.402, 9.389, 10.049], [9.396, 9.258, 8.941], [8.033, 5.665, 0.412], [10.486, 7.444, 0.209], [8.073, 2.779, 1.146], [9.963, 3.515, 6.941], [5.262, 6.083, 10.046], [1.817, 4.425, 7.785], [4.306, 3.16, 8.891], [0.091, 4.465, 10.371], [9.885, 5.202, 2.692], [1.084, 9.754, 4.802], [4.723, 8.541, 7.945], [5.236, 9.85, 1.818], [0.739, 2.259, 1.229], [9.837, 8.268, 6.451], [1.231, 2.005, 9.099], [10.395, 2.72, 3.913], [5.9, 1.649, 10.57], [1.922, 4.421, 2.888], [1.789, 9.724, 7.387], [2.388, 6.348, 9.603], [4.169, 6.882, 1.959], [1.399, 7.107, 3.288], [2.538, 1.432, 3.321], [7.808, 9.87, 4.297], [4.213, 10.542, 5.687], [8.273, 2.21, 5.289], [4.282, 5.436, 4.446], [2.812, 9.139, 2.824], [9.913, 0.265, 6.621], [0.283, 10.069, 2.167]], "Zn": [[5.315, 2.829, 5.131], [4.261, 0.821, 2.589], [1.61, 0.457, 1.26], [5.034, 7.021, 6.614], [3.974, 7.45, 9.542], [3.299, 4.991, 1.68], [9.157, 10.133, 2.919], [9.306, 4.215, 0.884], [2.479, 0.65, 5.06], [7.053, 5.703, 9.313], [10.184, 9.459, 0.115], [6.504, 2.895, 2.28]]}}, "structure_relaxed_by_dft": {"cubic_cell_side_angstrom": 10.681, "positions_angstrom": {"Al": [[0.959, 8.852, 3.253], [9.243, 7.713, 8.035], [1.216, 3.132, 10.502], [3.509, 9.329, 6.795], [6.068, 5.471, 4.623], [0.323, 9.55, 6.317], [4.374, 1.997, 7.555], [3.889, 8.642, 1.555], [0.734, 5.545, 3.548]], "Ga": [[1.263, 2.685, 2.93], [4.355, 2.801, 0.06], [0.948, 2.88, 7.513], [6.89, 9.27, 1.195], [10.078, 1.803, 5.537], [3.378, 4.853, 8.946], [1.859, 0.218, 8.818], [0.587, 6.179, 9.813], [10.36, 5.344, 6.581], [8.676, 10.62, 7.969], [7.527, 2.365, 10.118], [6.518, 8.718, 8.366]], "In": [[6.377, 0.222, 5.338], [6.09, 5.875, 1.316], [3.405, 7.339, 3.942], [8.664, 4.047, 4.147], [9.096, 7.006, 1.702], [8.333, 7.87, 4.921], [4.714, 10.628, 10.198], [7.654, 3.031, 7.156], [2.967, 4.751, 5.978]], "O": [[7.335, 3.856, 8.993], [8.513, 10.023, 1.111], [3.334, 7.81, 5.887], [6.527, 4.208, 5.724], [1.123, 10.243, 10.274], [1.029, 5.282, 5.294], [1.212, 1.767, 6.087], [5.704, 1.668, 3.629], [3.697, 0.503, 8.351], [3.476, 1.223, 0.725], [2.774, 3.969, 0.026], [3.536, 8.961, 10.585], [6.91, 4.845, 3.171], [10.277, 6.302, 8.189], [3.647, 2.763, 6.117], [7.542, 7.189, 8.143], [5.974, 1.695, 6.857], [7.081, 7.63, 2.028], [4.268, 5.515, 7.431], [8.417, 1.541, 8.726], [9.747, 8.138, 3.371], [5.024, 3.936, 1.428], [8.974, 5.743, 5.395], [6.361, 7.122, 5.167], [7.204, 9.851, 7.099], [6.384, 9.36, 10.049], [9.342, 9.207, 8.936], [8.015, 5.665, 0.406], [10.479, 7.435, 0.229], [8.081, 2.77, 1.164], [9.936, 3.498, 6.922], [5.224, 6.053, 10.032], [1.82, 4.441, 7.774], [4.305, 3.152, 8.882], [0.089, 4.459, 10.343], [9.877, 5.194, 2.687], [1.082, 9.734, 4.792], [4.709, 8.528, 7.932], [5.223, 9.838, 1.827], [0.73, 2.262, 1.225], [9.815, 8.234, 6.434], [1.243, 2.013, 9.09], [10.38, 2.704, 3.917], [5.899, 1.647, 10.587], [1.929, 4.421, 2.893], [1.788, 9.674, 7.376], [2.385, 6.362, 9.574], [4.169, 6.882, 1.948], [1.427, 7.102, 3.268], [2.545, 1.438, 3.32], [7.79, 9.859, 4.278], [4.207, 10.485, 5.647], [8.245, 2.177, 5.273], [4.288, 5.423, 4.431], [2.815, 9.148, 2.823], [9.899, 0.237, 6.609], [0.294, 10.068, 2.165]], "Zn": [[5.278, 2.844, 5.101], [4.244, 0.796, 2.596], [1.612, 0.461, 1.242], [5.046, 7.002, 6.612], [3.962, 7.458, 9.528], [3.295, 5.007, 1.686], [9.157, 10.141, 2.925], [9.298, 4.213, 0.882], [2.472, 0.631, 5.045], [7.017, 5.681, 9.286], [10.155, 9.45, 0.124], [6.489, 2.86, 2.271]]}}, "run_times": ["r²SCAN response to a field in our DFT code, 4 runs (99 to 101 atoms): 25 to 26 s each on one H100."]}